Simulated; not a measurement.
{"formula": "Cs2PbAs2S6", "space_group": "P-3m1", "property": "electric field gradients and quadrupole couplings", "method": {"name": "r²SCAN+rVV10", "program": "dft", "known_error": "In our tests on 74 crystals, 83 quadrupole couplings of various elements lay typically 10% from the measured ones, and within 25% four times in five, though small ones can be far off."}, "notes": ["The gradients are for atoms at rest. Vzz is the tensor's principal value of largest size. A coupling is the size of eQVzz/h, for the isotope's tabulated quadrupole moment Q (Stone, IAEA, INDC(NDS)-0833, 2021).", "Spin–orbit coupling is left out, which can move the gradients at and beside Pb. In our tests it moved some heavy elements' by next to nothing, and Bi's in Bi₂Se₃ by over half.", "We haven't compared a gradient at Pb with measurement, so the known error doesn't cover it."], "caution": "Some of these results are doubtful; see the notes after them.", "structure": {"cell": {"a": 6.909, "c": 7.832}, "sites": [["Cs", "2d", "1/3", "2/3", 0.3827], ["Pb", "1a", 0, 0, 0], ["As", "2d", "1/3", "2/3", 0.9155], ["S", "6i", 0.1706, 0.8294, 0.7747]], "relaxed_in": "r²SCAN+rVV10", "starting_structure": "a guess, made by putting other elements into a structure that a learned potential had relaxed, and scaling its cell"}, "values": {"sites": {"Cs": {"Vzz_1e21_V_per_m2": 0.52, "asymmetry": 0.0, "isotope": "133Cs", "quadrupole_coupling_size_MHz": 0.043, "highest_NQR_line_MHz": 0.009}, "Pb": {"Vzz_1e21_V_per_m2": -4.12, "asymmetry": 0.0}, "As": {"Vzz_1e21_V_per_m2": -20.6, "asymmetry": 0.0, "Vzz_axis": "along c", "isotope": "75As", "quadrupole_coupling_size_MHz": 155, "highest_NQR_line_MHz": 77.4}, "S": {"Vzz_1e21_V_per_m2": -16.0, "asymmetry": 0.87, "isotope": "33S", "quadrupole_coupling_size_MHz": 26.9, "highest_NQR_line_MHz": 15.1}}}, "ground_state": {"method": "r²SCAN+rVV10", "program": "dft", "energy_above_hull_meV_per_atom": 68, "magnetic_order": "none"}, "notes_on_the_results": {"notes": ["By Löwdin's projections, As's p orbital along the axis of Vzz holds 1.16 electrons, and the two across it 0.82 each on average. These counts move charge from anions to cations, so they compare only between sites with like neighbours, and to about 0.03 electron. In our tests such counts followed large changes of a gradient, but not always those of about 10%.", "At Cs, Pb and S, a coarser mesh of k-points may change the gradient by up to a quarter, or by 0.04 × 10²¹ V/m² where it is small.", "Where the asymmetry is near 1, Vzz's sign and axis say little.", "The remaining notes are on the crystal's structure and ground state.", "The crystal's relaxation began in space group P-3 with 11 atoms in the primitive cell, and ended within 0.03 Å of the higher symmetry of space group P-3m1.", "The ground state's bands, in r²SCAN+rVV10, touch or overlap only slightly, and that functional can close a real gap."]}, "run_times": {"this_property": ["r²SCAN+rVV10 single point with electric field gradients, 2 runs (11 atoms): 17 s (648 k-points) and 19 s (7×7×7 k-mesh) on 16 vCPUs (Intel Xeon).", "r²SCAN+rVV10 single point (11 atoms, 7×7×7 k-mesh): 18 s on 16 vCPUs (Intel Xeon).", "Together these used 14 vCPU-minutes."]}}